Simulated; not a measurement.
{"subject": "A step of wet etching: the Si–O bond of Si(OSiH₃)₂(OH)–OSiH₃, attacked in water by HF with H₃O⁺, with 3 further water molecules", "context": "The cluster is a free molecule that stands for one site of SiO₂, with no lattice to hold it. The etchant is met in acidified HF. Clusters and etchants are crossed systematically, so this needn't be a workable etch, and one step's rate isn't a film's etch rate.", "cluster_smiles": "O[Si:1](O[SiH3])(O[SiH3])[O:2][SiH3]", "etchant_smiles": "[FH:3].[OH3+]", "numbered_atoms": "1 is the centre, 2 leaves it, and 3 or an atom like it attacks. Protons on N, O, S and halogens are free to move, so the names are of the starting forms.", "total_charge": 1, "method": {"search": "A learned potential (OrbMol-v2), with a correction for the solvent that we fitted to DFT, searched at random for the complexes, intermediates and saddles, with protons passing directly or by way of the other molecules. It kept only paths on which the named etchant breaks the named bond, though a water may bind the centre too, and which leave the cluster's other bonds whole. So an attack by another of the molecules, on another bond or on a capping group may be faster. Most of that search ran on a quicker network that we taught to copy the potential, which then refined the lowest. All structures are closed shells, so no path by way of radicals, or of the solid's own electrons and holes, was searched.", "structures_and_vibrations": "B3LYP-D4 in PySCF, in a C-PCM continuum of water with SMD's radii (but at least 2 Å for metals), then converged the lowest candidates, followed each saddle downhill to both its ends by relaxations in short steps, and gave the vibrations, by differences of its forces. Its basis is def2-SVP on H to F, and def2-TZVP on heavier atoms without the main groups' f functions, with diffuse functions on N, chalcogens and halogens. Every structure, vibration and energy here is from DFT or beyond. ", "energies": "Final energies are single points by PySCF, in the def2-TZVPD basis with density fitting, in SMD's continuum of water at 25 °C, with SMD18's radii for Br and I and at least 2 Å for each metal. Elements past Kr have def2's scalar-relativistic core potentials, and there is no other relativity, no spin–orbit coupling and no counterpoise correction. The second continuum is C-PCM, with 1.2 times the van der Waals radii (1.32 Å for H, and at least 2.4 Å for metals) and no surface tensions. The values in a vacuum are on the same structures. There most ions with two or more negative charges don't bind their last electrons, which only the basis holds in. CCSD(T) is a composite estimate of its basis limit in a vacuum, with ωB97M-V's solvation energy added: Hartree–Fock in quadruple zeta, MP2's correlation extrapolated from triple and quadruple zeta (both by PySCF), and Psi4's DLPNO-CCSD(T) less its local MP2 in triple zeta, with its normal cut-offs, but for a tight one on pairs and looser ones on triples. The bases are jun-cc-pV(n+d)Z for H, B to F and Al to Cl, cc-pwCVnZ for the d block, and aug-cc-pwCVnZ less its highest diffuse shell for the heavier p block, with core potentials from Cu on. The d block's outer cores and the heavier p block's d shells are correlated, and other cores are frozen. On 14 small reactions of ours, the local approximation was 0.014 eV (0.6% of their mean size) from canonical CCSD(T) on average, and at most 0.04 eV (3%), and bound every complex a little too weakly.", "charges_and_bond_orders": "Charges, Wiberg's bond orders (both in intrinsic atomic orbitals) and frontier levels are ωB97M-V's in SMD. Atoms are numbered by their lines in that point's own structure, and angles are in degrees.", "free_energies": "A free energy adds to each method's energy the zero-point and thermal terms of a rigid rotor and harmonic oscillator, with Grimme's free-rotor entropy for soft modes, at 1 mol/L. Each state is the lowest arrangement that was found for it, with no symmetry number or entropy of conformers, so values are for one bond. Changes of conformer and of hydrogen bonds, the moves of protons away from an intermediate's centre or within the reactants' and products' complexes, and a metal's uptake of water are all taken to be fast.", "barriers_and_rates": "The barrier is the largest rise in free energy along the path, from the separate reactants, their complex, or any intermediate that is reached before that rise's top. B3LYP-D4, with estimated thermal terms, judges which minima off the path are so reached. But where such a minimum seemed deep enough to raise the barrier, and its way in lay within about 30 kJ/mol of that top, ωB97M-V at 25 °C settles it for all methods. Every method's barrier is along the path that is lowest by ωB97M-V, which needn't be its own lowest. Rates are Eyring's, with no tunnelling or recrossing. The continuum is that of pure water at 25 °C at every temperature, which is a rough stand-in for a hot or concentrated bath, and its own entropy is counted in the energy. Bringing molecules together costs a gas's entropy here, so a barrier from the separate reactants probably grows too fast with temperature, by roughly 15 kJ/mol in 100 K, and these rates give no reliable activation energy."}, "known_errors": "These calculations missed their check against measurements, in every method. On 31 measured rates of molecules in water, ωB97M-V's barriers are 13 kJ/mol (17%) off on average, which is over a hundredfold in rate. It orders 49 of 53 clearly different pairs of molecules' rates rightly, but its differences are about as far off as the measured ones are large. Against 19 etch rates of Si, Ge and their compounds, each taken as one site's barrier, it's 27 kJ/mol (30%) off, and orders only 16 of 21 clear pairs rightly, so it doesn't predict selectivities. Its 22 activation energies are 30 kJ/mol (51%) too low on average. No molecule tested an oxidation, fluoride's attack on Si, or any bond of Si or Ge but Si–O, and nothing tested HfO₂, ZrO₂, a low-k film or any III–V compound but AlN. For Si–O bonds, ωB97M-V's barriers are 13 kJ/mol (19%) too high on average for four methylsiloxanes with H₃O⁺ and OH⁻, but 30 (30%) too low against six etch rates of silica. In our own tests, three new searches in place of the one, with an earlier and less thorough way of following them up, moved 102 barriers by 4 kJ/mol (6%) on average, 13 of them by over 10, and by at most 26. Converging and vibrating the structures again in a triple-zeta basis on every atom moved 21 smaller cases' barriers by 1.2 kJ/mol (1.4%) on average, and by at most 4. The forces leave out the grid's response. Adding it, on a finer grid, moved 34 structures' free energies by 0.3 kJ/mol on average (0.4% of a typical barrier), and by at most 3.", "separate_reactants": {"about": "The zero of every level is the cluster alone at 1 mol/L, and the etchant together with its waters at 1 mol/L, each in the continuum. That leaves out the coming together of HF and H₃O⁺ from a dilute bath, whose free energy is +21 kJ/mol by ωB97M-V at 1 mol/L, from three waters round each.", "cluster": {"centre": "Si2", "centre's_charge": 1.96, "centre's_neighbours": [{"atoms": "Si2–O7", "group": "O(Si), which leaves", "length_ang": 1.622, "bond_order": 0.72, "charge": -1.02, "hydrogen_bonds_accepted": 0}, {"atoms": "Si2–O1", "group": "OH", "length_ang": 1.63, "bond_order": 0.76, "charge": -0.91, "hydrogen_bonds_accepted": 0, "angle_from_the_leaving_atom": 111}, {"atoms": "Si2–O3", "group": "O(Si)", "length_ang": 1.622, "bond_order": 0.72, "charge": -1.02, "hydrogen_bonds_accepted": 0, "angle_from_the_leaving_atom": 109}, {"atoms": "Si2–O5", "group": "O(Si)", "length_ang": 1.616, "bond_order": 0.73, "charge": -1.02, "hydrogen_bonds_accepted": 0, "angle_from_the_leaving_atom": 110}], "highest_filled_eV": -11.045, "lowest_empty_eV": 0.694}, "etchant_with_its_waters": {"molecules": "HF + H₃O⁺ + 3 H₂O", "highest_filled_eV": -12.274, "imaginary_modes_counted_as_real_per_cm": ["30i"]}}, "mechanism": "associative: the centre takes a new group, and the bond breaks afterwards", "lowest_path_found": [{"point": "the reactants' complex", "molecules": "Si₄H₁₀O₄ + HF + H₃O⁺ + 3 H₂O", "free_energy_at_25_C_kJ_per_mol": {"ωB97M-V": 26.1, "PBE0-D3(BJ)": 21.0, "r²SCAN-D4": 24.8, "LC-ωPBE-D3(BJ)": 25.7, "CCSD(T)": 28.0, "ωB97M-V in C-PCM": 31.1}, "energy_without_thermal_terms_by_ωB97M-V_kJ_per_mol": -42.2, "centre": "Si2", "centre's_charge": 1.95, "centre's_neighbours": [{"atoms": "Si2–O7", "group": "O(Si), which leaves", "length_ang": 1.612, "bond_order": 0.74, "charge": -1.01, "hydrogen_bonds_accepted": 0}, {"atoms": "Si2–O1", "group": "OH", "length_ang": 1.634, "bond_order": 0.74, "charge": -0.89, "hydrogen_bonds_accepted": 1, "angle_from_the_leaving_atom": 109}, {"atoms": "Si2–O3", "group": "O(Si)", "length_ang": 1.606, "bond_order": 0.76, "charge": -1.01, "hydrogen_bonds_accepted": 0, "angle_from_the_leaving_atom": 112}, {"atoms": "Si2–O5", "group": "O(Si)", "length_ang": 1.641, "bond_order": 0.69, "charge": -1.01, "hydrogen_bonds_accepted": 1, "angle_from_the_leaving_atom": 107}]}, {"point": "saddle 1", "what": "Between the two ends of its descents, Si2–F9 forms and H24 moves from F9 to O10.", "unstable_mode_per_cm": "167i", "that_mode_mostly_changes": ["Si2–F9", "F9–H24"], "free_energy_at_25_C_kJ_per_mol": {"ωB97M-V": 68.4, "PBE0-D3(BJ)": 73.9, "r²SCAN-D4": 66.9, "LC-ωPBE-D3(BJ)": 73.8, "CCSD(T)": 78.2, "ωB97M-V in C-PCM": 80.4}, "energy_without_thermal_terms_by_ωB97M-V_kJ_per_mol": -15.1, "centre": "Si2", "centre's_charge": 1.9, "centre's_neighbours": [{"atoms": "Si2–O7", "group": "O(Si), which leaves", "length_ang": 1.633, "bond_order": 0.71, "charge": -1.01, "hydrogen_bonds_accepted": 0}, {"atoms": "Si2–O1", "group": "OH", "length_ang": 1.674, "bond_order": 0.69, "charge": -0.85, "hydrogen_bonds_accepted": 1, "angle_from_the_leaving_atom": 117}, {"atoms": "Si2–O3", "group": "O(Si)", "length_ang": 1.633, "bond_order": 0.72, "charge": -1.0, "hydrogen_bonds_accepted": 0, "angle_from_the_leaving_atom": 119}, {"atoms": "Si2–O5", "group": "O(Si)", "length_ang": 1.696, "bond_order": 0.61, "charge": -1.01, "hydrogen_bonds_accepted": 1, "angle_from_the_leaving_atom": 99}, {"atoms": "Si2–F9", "group": "F", "length_ang": 2.077, "bond_order": 0.26, "charge": -0.59, "hydrogen_bonds_accepted": 1, "angle_from_the_leaving_atom": 83}], "other_changing_bonds": [{"atoms": "F9–H24", "length_ang": 1.298, "bond_order": 0.28}, {"atoms": "O10–H24", "length_ang": 1.09, "bond_order": 0.54}]}, {"point": "intermediate 1", "what": "an adduct", "molecules": "Si₄H₁₀O₄F⁻ + 2 H₃O⁺ + 2 H₂O", "free_energy_at_25_C_kJ_per_mol": {"ωB97M-V": 50.1, "PBE0-D3(BJ)": 56.0, "r²SCAN-D4": 48.2, "LC-ωPBE-D3(BJ)": 53.8, "CCSD(T)": 56.9, "ωB97M-V in C-PCM": 58.7}, "energy_without_thermal_terms_by_ωB97M-V_kJ_per_mol": -28.7, "centre": "Si2", "centre's_charge": 1.91, "centre's_neighbours": [{"atoms": "Si2–O7", "group": "O(Si), which leaves", "length_ang": 1.657, "bond_order": 0.69, "charge": -1.02, "hydrogen_bonds_accepted": 0}, {"atoms": "Si2–O1", "group": "OH", "length_ang": 1.706, "bond_order": 0.62, "charge": -0.81, "hydrogen_bonds_accepted": 1, "angle_from_the_leaving_atom": 118}, {"atoms": "Si2–O3", "group": "O(Si)", "length_ang": 1.767, "bond_order": 0.51, "charge": -0.98, "hydrogen_bonds_accepted": 1, "angle_from_the_leaving_atom": 91}, {"atoms": "Si2–O5", "group": "O(Si)", "length_ang": 1.661, "bond_order": 0.68, "charge": -1.01, "hydrogen_bonds_accepted": 0, "angle_from_the_leaving_atom": 120}, {"atoms": "Si2–F9", "group": "F", "length_ang": 1.735, "bond_order": 0.48, "charge": -0.63, "hydrogen_bonds_accepted": 0, "angle_from_the_leaving_atom": 91}]}, {"point": "saddle 2", "what": "Between the two ends of its descents, H25 moves from O13 to O7.", "unstable_mode_per_cm": "504i", "that_mode_mostly_changes": ["O7–H25", "O13–H25"], "free_energy_at_25_C_kJ_per_mol": {"ωB97M-V": 50.9, "PBE0-D3(BJ)": 56.0, "r²SCAN-D4": 47.6, "LC-ωPBE-D3(BJ)": 53.5, "CCSD(T)": 57.8, "ωB97M-V in C-PCM": 61.9}, "energy_without_thermal_terms_by_ωB97M-V_kJ_per_mol": -21.0, "centre": "Si2", "centre's_charge": 1.92, "centre's_neighbours": [{"atoms": "Si2–O7", "group": "O(Si), which leaves", "length_ang": 1.818, "bond_order": 0.46, "charge": -0.91, "hydrogen_bonds_accepted": 1}, {"atoms": "Si2–O1", "group": "OH", "length_ang": 1.691, "bond_order": 0.65, "charge": -0.82, "hydrogen_bonds_accepted": 1, "angle_from_the_leaving_atom": 87}, {"atoms": "Si2–O3", "group": "O(Si)", "length_ang": 1.654, "bond_order": 0.68, "charge": -1.01, "hydrogen_bonds_accepted": 0, "angle_from_the_leaving_atom": 88}, {"atoms": "Si2–O5", "group": "O(Si)", "length_ang": 1.65, "bond_order": 0.7, "charge": -1.02, "hydrogen_bonds_accepted": 0, "angle_from_the_leaving_atom": 90}, {"atoms": "Si2–F9", "group": "F", "length_ang": 1.717, "bond_order": 0.5, "charge": -0.62, "hydrogen_bonds_accepted": 0, "angle_from_the_leaving_atom": 177}], "other_changing_bonds": [{"atoms": "O7–H25", "length_ang": 1.212, "bond_order": 0.4}, {"atoms": "O13–H25", "length_ang": 1.201, "bond_order": 0.42}]}, {"point": "intermediate 2", "what": "an adduct", "molecules": "Si₄H₁₁O₄F + H₃O⁺ + 3 H₂O", "free_energy_at_25_C_kJ_per_mol": {"ωB97M-V": 37.3, "PBE0-D3(BJ)": 46.0, "r²SCAN-D4": 44.4, "LC-ωPBE-D3(BJ)": 41.9, "CCSD(T)": 42.5, "ωB97M-V in C-PCM": 41.6}, "energy_without_thermal_terms_by_ωB97M-V_kJ_per_mol": -41.5, "centre": "Si2", "centre's_charge": 1.94, "centre's_neighbours": [{"atoms": "Si2–O7", "group": "OH(Si), which leaves", "length_ang": 1.991, "bond_order": 0.32, "charge": -0.83, "hydrogen_bonds_accepted": 0}, {"atoms": "Si2–O1", "group": "OH", "length_ang": 1.672, "bond_order": 0.68, "charge": -0.85, "hydrogen_bonds_accepted": 1, "angle_from_the_leaving_atom": 84}, {"atoms": "Si2–O3", "group": "O(Si)", "length_ang": 1.642, "bond_order": 0.69, "charge": -1.01, "hydrogen_bonds_accepted": 0, "angle_from_the_leaving_atom": 83}, {"atoms": "Si2–O5", "group": "O(Si)", "length_ang": 1.632, "bond_order": 0.72, "charge": -1.01, "hydrogen_bonds_accepted": 0, "angle_from_the_leaving_atom": 89}, {"atoms": "Si2–F9", "group": "F", "length_ang": 1.675, "bond_order": 0.54, "charge": -0.62, "hydrogen_bonds_accepted": 0, "angle_from_the_leaving_atom": 176}]}, {"point": "saddle 3", "what": "Between the two ends of its descents, Si2–O7 breaks.", "unstable_mode_per_cm": "106i", "that_mode_mostly_changes": ["Si2–O7"], "free_energy_at_25_C_kJ_per_mol": {"ωB97M-V": 35.1, "PBE0-D3(BJ)": 45.5, "r²SCAN-D4": 43.3, "LC-ωPBE-D3(BJ)": 42.2, "CCSD(T)": 40.3, "ωB97M-V in C-PCM": 37.4}, "energy_without_thermal_terms_by_ωB97M-V_kJ_per_mol": -40.2, "note": "By ωB97M-V, with the thermal terms, it lies under a neighbouring minimum, and so is no barrier from that side.", "centre": "Si2", "centre's_charge": 1.96, "centre's_neighbours": [{"atoms": "Si2–O7", "group": "OH(Si), which leaves", "length_ang": 2.234, "bond_order": 0.21, "charge": -0.85, "hydrogen_bonds_accepted": 0}, {"atoms": "Si2–O1", "group": "OH", "length_ang": 1.658, "bond_order": 0.7, "charge": -0.85, "hydrogen_bonds_accepted": 1, "angle_from_the_leaving_atom": 80}, {"atoms": "Si2–O3", "group": "O(Si)", "length_ang": 1.624, "bond_order": 0.71, "charge": -1.01, "hydrogen_bonds_accepted": 0, "angle_from_the_leaving_atom": 80}, {"atoms": "Si2–O5", "group": "O(Si)", "length_ang": 1.618, "bond_order": 0.75, "charge": -1.01, "hydrogen_bonds_accepted": 0, "angle_from_the_leaving_atom": 84}, {"atoms": "Si2–F9", "group": "F", "length_ang": 1.649, "bond_order": 0.57, "charge": -0.61, "hydrogen_bonds_accepted": 0, "angle_from_the_leaving_atom": 177}], "other_imaginary_modes_counted_as_real_per_cm": ["20i"]}, {"point": "the products' complex", "molecules": "Si₃H₇O₃F + SiH₄O + H₃O⁺ + 3 H₂O", "free_energy_at_25_C_kJ_per_mol": {"ωB97M-V": 19.1, "PBE0-D3(BJ)": 20.2, "r²SCAN-D4": 21.0, "LC-ωPBE-D3(BJ)": 24.4, "CCSD(T)": 19.9, "ωB97M-V in C-PCM": 24.8}, "energy_without_thermal_terms_by_ωB97M-V_kJ_per_mol": -60.3, "centre": "Si2", "centre's_charge": 2.01, "centre's_neighbours": [{"atoms": "Si2–O7", "group": "OH(Si), which leaves", "length_ang": 3.854, "bond_order": 0, "charge": -0.88, "hydrogen_bonds_accepted": 1}, {"atoms": "Si2–O1", "group": "OH", "length_ang": 1.623, "bond_order": 0.76, "charge": -0.9, "hydrogen_bonds_accepted": 1}, {"atoms": "Si2–O3", "group": "O(Si)", "length_ang": 1.602, "bond_order": 0.76, "charge": -1.01, "hydrogen_bonds_accepted": 0}, {"atoms": "Si2–O5", "group": "O(Si)", "length_ang": 1.6, "bond_order": 0.76, "charge": -1.02, "hydrogen_bonds_accepted": 0}, {"atoms": "Si2–F9", "group": "F", "length_ang": 1.609, "bond_order": 0.63, "charge": -0.58, "hydrogen_bonds_accepted": 0}]}], "barrier": {"at_25_C_kJ_per_mol": {"ωB97M-V": 68.4, "PBE0-D3(BJ)": 73.9, "r²SCAN-D4": 66.9, "LC-ωPBE-D3(BJ)": 73.8, "CCSD(T)": 78.2, "ωB97M-V in C-PCM": 80.4}, "range_over_the_methods_kJ_per_mol": 13.5, "that_range_as_percent_of_ωB97M-V's_barrier": 20, "by_ωB97M-V_it_runs": "from the separate reactants to saddle 1", "its_parts_by_ωB97M-V_kJ_per_mol": {"energy_in_a_vacuum": -18.3, "the_continuum": 3.2, "zero_point_energy": 19.7, "thermal_enthalpy": -4.2, "minus_T_times_entropy": 68.0}, "the_same_rise_by_the_structures'_B3LYP-D4_kJ_per_mol": 75.7}, "rates": [{"celsius": 25, "barrier_by_ωB97M-V_kJ_per_mol": 68.4, "log10_of_the_rate_per_second_with_1_mol_per_L_of_etchant_with_its_parts_together": {"ωB97M-V": 0.8, "PBE0-D3(BJ)": -0.2, "r²SCAN-D4": 1.1, "LC-ωPBE-D3(BJ)": -0.1, "CCSD(T)": -0.9, "ωB97M-V in C-PCM": -1.3}}, {"celsius": 80, "barrier_by_ωB97M-V_kJ_per_mol": 80.6, "log10_of_the_rate_per_second_with_1_mol_per_L_of_etchant_with_its_parts_together": {"ωB97M-V": 0.9, "PBE0-D3(BJ)": 0.1, "r²SCAN-D4": 1.2, "LC-ωPBE-D3(BJ)": 0.1, "CCSD(T)": -0.5, "ωB97M-V in C-PCM": -0.8}}], "net_reaction": {"about": "That bond's reaction with the neutral reagent, between separate molecules in the continuum with no explicit water, each at 1 mol/L but for water, which is pure. Against eight measured equilibria, ωB97M-V's net reactions are 28 kJ/mol (109%) too favourable for the four in which HF replaces a borate's OH, and 6 (47%) off on average for the rest. Against the NBS tables (Wagman et al., J. Phys. Chem. Ref. Data 11, Suppl. 2, 1982), ωB97M-V in SMD hydrates a lone HF 14 kJ/mol (43%) too weakly, and a water 4 kJ/mol (16%) too strongly, which by itself makes the side with HF too high.", "smiles": "F + O[Si](O[SiH3])(O[SiH3])O[SiH3] >> O[SiH3] + O[Si](F)(O[SiH3])O[SiH3]", "free_energy_at_25_C_kJ_per_mol": {"ωB97M-V": -27.0, "PBE0-D3(BJ)": -24.5, "r²SCAN-D4": -29.9, "LC-ωPBE-D3(BJ)": -22.6, "CCSD(T)": -26.2, "ωB97M-V in C-PCM": -24.2}, "energy_without_thermal_terms_by_ωB97M-V_kJ_per_mol": -20.9}, "other_saddles_or_held_points": {"about": "These are the structures' own B3LYP-D4 energies, with no thermal terms, above the reactants' complex. None is on the paths above.", "list": [{"between": ["an adduct", "an adduct"], "is_a_saddle": true, "energy_kJ_per_mol": 39.2, "changing_bonds_ang": ["O–H 1.19", "O–H 1.22"]}, {"between": ["intermediate 2", "an adduct"], "is_a_saddle": true, "energy_kJ_per_mol": 39.4, "changing_bonds_ang": ["O–H 1.20", "O–H 1.21"]}, {"between": ["an adduct", "an adduct"], "is_a_saddle": true, "energy_kJ_per_mol": 39.5, "changing_bonds_ang": ["O–H 1.21", "O–H 1.20"]}, {"between": ["an adduct", "an adduct"], "is_a_saddle": true, "energy_kJ_per_mol": 42.9, "changing_bonds_ang": ["O–H 1.22", "O–H 1.19"]}, {"between": ["intermediate 1", "an adduct"], "is_a_saddle": true, "energy_kJ_per_mol": 47.1, "changing_bonds_ang": ["O–H 1.17", "O–H 1.24"]}, {"between": ["the reactants' complex", "an adduct"], "is_a_saddle": true, "energy_kJ_per_mol": 53.6, "changing_bonds_ang": ["O–H 1.41", "Si–F 2.17", "F–H 1.29", "O–H 1.51", "O–H 1.09", "O–H 1.04", "O–H 1.07"]}, {"between": ["the reactants' complex", "intermediate 2"], "is_a_saddle": true, "energy_kJ_per_mol": 61.2, "changing_bonds_ang": ["Si–F 2.22", "F–H 1.24", "O–H 1.03", "O–H 1.12", "O–H 1.02", "O–H 1.55"]}, {"between": ["the reactants' complex", "an adduct"], "is_a_saddle": true, "energy_kJ_per_mol": 62.9, "changing_bonds_ang": ["Si–F 2.18", "O–H 1.50", "F–H 1.28", "O–H 1.04", "O–H 1.10", "O–H 1.03", "O–H 1.52"]}]}, "starts_in_the_search": 9432, "series": ["Si–OSiH₃, with OH or OSiH₃ on the centre, in which what changes is the number of OSiH₃ groups on the centre", "Si(OSiH₃)₂R–OSiH₃, in which what changes is the group R on the centre", "Si(OH)–OSiH₃, with OSiH₃ or NHSiH₃ on the centre, in which what changes is the number of NHSiH₃ groups on the centre", "M(OSiH₃)₂(OH)–OSiH₃, in which what changes is the element M", "Si(OSiH₃)₂(OH)–OSiH₃ with each etchant"], "structures_ang": {"the separate cluster": ["O -2.136 1.673 -0.412", "Si -0.853 0.694 -0.181", "O -0.679 -0.334 -1.424", "Si -0.400 -1.881 -1.924", "O -1.164 -0.119 1.180", "Si -0.639 -0.753 2.608", "O 0.509 1.562 -0.025", "Si 2.131 1.660 -0.311", "H -2.162 2.243 -1.194", "H -0.120 -2.741 -0.749", "H 0.766 -1.879 -2.837", "H -1.598 -2.378 -2.639", "H -0.802 -2.225 2.562", "H 0.788 -0.408 2.813", "H -1.459 -0.191 3.706", "H 2.403 2.894 -1.083", "H 2.575 0.473 -1.080", "H 2.839 1.712 0.989"], "the reactants' complex": ["O 0.365 -0.813 -1.019", "Si 1.033 -0.467 0.432", "O 1.948 0.849 0.324", "Si 2.351 2.445 0.277", "O -0.150 -0.214 1.540", "Si -0.878 -1.104 2.751", "O 1.883 -1.743 0.929", "Si 2.722 -3.135 0.640", "F -3.539 -0.208 -1.451", "O 0.030 1.240 -2.742", "O -1.525 2.201 1.043", "O -2.046 -2.020 -1.121", "O -2.113 1.924 -1.396", "H 0.290 -0.091 -1.695", "H 1.553 3.187 1.281", "H 3.795 2.566 0.577", "H 2.066 2.972 -1.079", "H 0.121 -1.438 3.791", "H -1.951 -0.255 3.309", "H -1.443 -2.344 2.169", "H 2.559 -4.015 1.818", "H 2.183 -3.797 -0.571", "H 4.153 -2.808 0.443", "H -2.882 -1.036 -1.283", "H -0.145 1.016 -3.671", "H -1.282 1.713 -1.932", "H 0.747 1.897 -2.760", "H -0.980 2.975 1.258", "H -0.998 1.418 1.309", "H -2.200 -2.455 -0.266", "H -1.129 -1.635 -1.073", "H -1.840 2.067 -0.400", "H -2.701 1.107 -1.432"], "saddle 1": ["O 0.952 1.037 1.112", "Si 0.914 0.158 -0.312", "O 2.297 -0.066 -1.152", "Si 3.623 -1.049 -1.166", "O 0.274 1.422 -1.245", "Si 0.845 2.171 -2.600", "O -0.296 -0.923 -0.484", "Si -1.639 -1.326 -1.337", "F 1.695 -1.306 0.937", "O 0.081 -2.375 2.334", "O -2.231 2.196 -0.322", "O -2.108 -0.912 2.549", "O -1.442 1.579 2.001", "H 1.413 0.583 1.835", "H 4.412 -0.656 -2.358", "H 3.235 -2.472 -1.293", "H 4.452 -0.850 0.046", "H 2.140 2.846 -2.339", "H 1.011 1.209 -3.716", "H -0.166 3.186 -2.979", "H -1.820 -0.434 -2.507", "H -1.497 -2.726 -1.802", "H -2.820 -1.224 -0.446", "H 0.807 -1.898 1.676", "H -1.366 2.020 -0.763", "H -0.169 -3.236 1.954", "H -0.760 -1.817 2.396", "H -2.414 3.139 -0.461", "H -1.887 1.875 1.107", "H -2.501 -1.025 3.432", "H -2.786 -1.226 1.925", "H -1.781 0.657 2.233", "H -0.470 1.444 1.746"], "intermediate 1": ["O 0.583 -0.230 -1.334", "Si -0.488 0.919 -0.670", "O 0.285 0.631 0.892", "Si 1.165 1.693 1.805", "O -0.085 2.528 -0.589", "Si -0.286 3.860 -1.535", "O -1.948 0.394 -0.089", "Si -3.441 0.134 -0.733", "F -1.146 1.131 -2.261", "O 2.746 -0.928 -0.389", "O -1.683 -2.885 0.136", "O 2.320 -2.699 1.477", "O -0.115 -1.689 1.785", "H 0.493 -0.389 -2.286", "H 1.665 0.907 2.961", "H 2.328 2.235 1.064", "H 0.337 2.810 2.319", "H 0.293 5.005 -0.793", "H 0.425 3.714 -2.829", "H -1.723 4.124 -1.790", "H -4.296 -0.399 0.355", "H -3.395 -0.854 -1.838", "H -4.035 1.398 -1.233", "H 0.030 -0.716 1.428", "H 1.790 -0.639 -0.803", "H 3.299 -1.295 -1.101", "H 2.621 -1.648 0.313", "H -1.647 -3.852 0.208", "H -1.415 -2.691 -0.778", "H 2.369 -3.629 1.197", "H 2.914 -2.621 2.243", "H -0.738 -2.178 1.134", "H 0.779 -2.139 1.735"], "saddle 2": ["O -0.469 1.233 -0.469", "Si -1.290 -0.191 -0.069", "O -2.553 -0.148 0.999", "Si -4.188 0.050 0.941", "O -0.719 -1.625 -0.652", "Si -0.915 -2.493 -2.039", "O -0.173 -0.331 1.359", "Si -0.619 -0.136 2.962", "F -2.330 0.037 -1.415", "O 3.249 2.223 -1.497", "O 2.483 -0.462 -1.666", "O 1.593 2.252 0.475", "O 2.106 -0.945 0.857", "H -0.769 1.680 -1.275", "H -4.823 -1.031 0.149", "H -4.541 1.366 0.356", "H -4.676 -0.012 2.338", "H -0.557 -1.689 -3.232", "H -0.005 -3.660 -1.949", "H -2.311 -2.976 -2.172", "H 0.660 -0.204 3.709", "H -1.245 1.184 3.183", "H -1.504 -1.227 3.423", "H 3.013 2.839 -2.211", "H 0.968 -0.654 1.108", "H 4.173 2.423 -1.272", "H 1.955 1.673 1.172", "H 2.829 0.455 -1.728", "H 3.151 -1.022 -2.090", "H 0.710 1.801 0.103", "H 2.278 2.276 -0.286", "H 2.237 -1.894 1.023", "H 2.282 -0.792 -0.134"], "intermediate 2": ["O 0.141 -0.084 -1.930", "Si -0.870 -1.052 -1.016", "O -1.928 -0.368 0.037", "Si -3.521 0.062 0.109", "O -0.512 -2.637 -0.863", "Si 0.260 -3.731 0.097", "O 0.437 -0.657 0.434", "Si 0.024 -0.100 1.981", "F -1.976 -1.269 -2.254", "O 0.762 2.320 -1.141", "O -1.396 3.211 -0.064", "O 2.703 2.043 0.482", "O 2.984 -0.643 -0.117", "H -0.108 -0.024 -2.866", "H -3.865 0.971 -1.009", "H -3.718 0.755 1.401", "H -4.378 -1.145 0.051", "H -0.145 -3.559 1.512", "H -0.133 -5.079 -0.373", "H 1.729 -3.574 -0.018", "H 1.307 -0.105 2.719", "H -0.517 1.270 1.925", "H -0.927 -1.038 2.602", "H 0.545 1.382 -1.452", "H 1.420 -0.689 0.198", "H -0.070 2.690 -0.674", "H 3.461 2.610 0.270", "H -1.487 4.176 -0.122", "H -1.455 3.007 0.884", "H 2.997 1.121 0.305", "H 1.544 2.253 -0.468", "H 3.510 -1.269 0.407", "H 3.183 -0.848 -1.045"], "saddle 3": ["O 0.143 -0.139 -1.964", "Si -0.957 -1.090 -1.167", "O -1.928 -0.358 -0.090", "Si -3.495 0.111 0.146", "O -0.588 -2.647 -0.927", "Si 0.198 -3.688 0.087", "O 0.500 -0.720 0.485", "Si 0.066 -0.121 1.989", "F -2.018 -1.288 -2.414", "O 0.723 2.279 -1.136", "O -1.439 3.153 -0.057", "O 2.660 2.043 0.490", "O 3.097 -0.608 -0.093", "H -0.007 -0.065 -2.921", "H -3.950 0.963 -0.976", "H -3.534 0.870 1.414", "H -4.361 -1.088 0.247", "H -0.259 -3.505 1.483", "H -0.143 -5.055 -0.370", "H 1.663 -3.491 0.003", "H 1.289 -0.158 2.825", "H -0.422 1.271 1.897", "H -0.973 -0.993 2.572", "H 0.520 1.341 -1.445", "H 1.468 -0.715 0.245", "H -0.115 2.641 -0.671", "H 3.399 2.639 0.292", "H -1.533 4.117 -0.112", "H -1.482 2.947 0.891", "H 2.990 1.132 0.309", "H 1.508 2.225 -0.461", "H 3.661 -1.185 0.446", "H 3.318 -0.817 -1.015"], "the products' complex": ["O 0.962 -1.476 -1.213", "Si 1.747 -1.484 0.207", "O 0.767 -1.519 1.473", "Si -0.644 -1.447 2.322", "O 2.755 -0.243 0.258", "Si 3.582 1.084 -0.265", "O -0.520 1.608 0.600", "Si 0.340 2.499 1.700", "F 2.641 -2.819 0.293", "O -0.005 0.958 -1.991", "O -2.375 -0.093 -1.965", "O -1.505 -2.539 -1.504", "O -3.110 0.950 0.216", "H 0.099 -1.958 -1.315", "H -0.665 -0.205 3.124", "H -1.791 -1.481 1.387", "H -0.692 -2.623 3.220", "H 4.498 1.507 0.816", "H 2.622 2.168 -0.573", "H 4.349 0.733 -1.483", "H -0.570 2.720 2.845", "H 0.756 3.799 1.117", "H 1.548 1.771 2.157", "H -2.207 1.228 0.515", "H -0.213 1.491 -0.332", "H 0.397 1.477 -2.704", "H 0.522 0.131 -1.893", "H -2.134 -1.059 -1.805", "H -1.486 0.381 -2.097", "H -1.634 -3.196 -2.208", "H -1.869 -2.943 -0.699", "H -2.754 0.289 -1.068", "H -3.408 0.293 0.865"]}, "run_times": ["search by a learned potential (OrbMol-v2) plus a model of solvation (33 atoms): 1,019 s on 32 vCPUs (AMD EPYC).", "convergence of saddles, with the descents to their ends, by B3LYP-D4 in C-PCM water, in PySCF, 12 runs (33 atoms): 461 to 1,756 s each on 16 vCPUs (AMD EPYC, Intel Xeon).", "relaxation of the lowest candidates by B3LYP-D4 in C-PCM water, in PySCF, 4 runs (33 atoms): 646 to 973 s each on 16 vCPUs (AMD EPYC, Intel Xeon).", "vibrations by B3LYP-D4 in C-PCM water, in PySCF, 7 runs (33 atoms): 877 to 1,643 s each on 32 vCPUs (AMD EPYC, Intel Xeon).", "search by a learned potential (OrbMol-v2) plus a model of solvation, 3 runs (14 to 18 atoms): 109 to 392 s each on 16 vCPUs (AMD EPYC).", "relaxation of the lowest candidates by B3LYP-D4 in C-PCM water, in PySCF (18 atoms): 395 s on 8 vCPUs (AMD EPYC).", "vibrations by B3LYP-D4 in C-PCM water, in PySCF, 2 runs (14 to 18 atoms): 130 to 315 s each on 16 vCPUs (AMD EPYC).", "relaxation of the lowest candidates by B3LYP-D4 in C-PCM water, in PySCF, 4 runs (2 to 15 atoms): 12 to 327 s each on 4 vCPUs (AMD EPYC, Intel Xeon).", "vibrations by B3LYP-D4 in C-PCM water, in PySCF, 3 runs (2 to 15 atoms): 7 to 311 s each on 4 vCPUs (AMD EPYC).", "search by a learned potential (OrbMol-v2) plus a model of solvation, 2 runs (2 to 6 atoms): 11 to 18 s each on 4 vCPUs (AMD EPYC).", "def2-TZVPD single points in PySCF, in four functionals in SMD water, and in ωB97M-V also in C-PCM and a vacuum, 7 runs (33 atoms): 832 to 1,046 s each on 8 vCPUs (AMD EPYC, Intel Xeon).", "def2-TZVPD single points in PySCF, in four functionals in SMD water, and in ωB97M-V also in C-PCM and a vacuum, 5 runs (2 to 18 atoms): 11 to 286 s each on 4 vCPUs (AMD EPYC)."]}